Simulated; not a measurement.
{"title": "Electromigration barriers: the Pt vacancy on PtAl2(111)", "crystal": {"formula": "PtAl2", "structure": "fluorite", "space group": "Fm-3m (225)", "r²SCAN conventional cell's edges in Å, and its angles": [5.906, 5.906, 5.906, 90.0, 90.0, 90.0]}, "face": "An ideal cut, bare and relaxed, with no search for a reconstruction or segregation. It has Al outermost. Of this plane's 3 ideal cuts it's the lowest in r²SCAN, at the exact composition. Of the 5 densest lattice planes that were compared, this has the lowest r²SCAN surface energy, as the mean of a cut's two sides. Those cuts are all between whole layers. A face with only part of its top layer wasn't among them, and can be lower.", "method": "Plane-wave PAW DFT, in a periodic slab of 81 atoms, 8.2 Å thick, with its lowest layers held, about 15 Å of vacuum and a dipole correction, at the perfect crystal's lattice at 0 K, with no spin–orbit coupling or zero-point energy. The learned potential PET-MAD proposed the starting structures, and gives none of the values. Structures and vibrations are r²SCAN's, without spin, with 0.25 eV of Gaussian smearing and k-points about 0.25 Å⁻¹ apart. Energies are single points on an interpolated mesh that is twice as fine, extrapolated from 0.15 eV of smearing to none, each with a search for lower electronic and magnetic states at 0.29 Å⁻¹. PBEsol and RPBE take those structures, scaled to their own volumes of the crystal. The smooth cutoff's middle is 570 eV in r²SCAN and 360 eV in the others.", "lab_check": "This method missed its lab check. The main method differed from 11 measured barriers of a metal's own adatom, on faces of Al, Cu, Ir, Rh and W, by 22% on average (9 too high), and gave no value for 1 more. Our limit for passing is 20%. Vacancies, formation energies and compounds' faces are unchecked.", "our_tests": "In r²SCAN, on pure metals, larger slabs moved 47 defects' easiest barriers on average by 5% of their mean size (0.29 eV at most, and 8 by over 10%), their formation energies by 10% (0.22 eV, and 22), and 39 activation energies by 4% (0.28 eV, and 7). Denser k-points moved barriers and activation energies by under 1% on average, and δD's prefactor by up to twofold. Compounds' faces weren't tested so. A search can miss a lower form or route. ", "about": "As this defect travels it carries 1 Pt atom the other way. A migration barrier is the highest saddle of the lowest route found on which the defect advances without end, over the lowest form that has the same atoms, which needn't lie on that route. How much it carries depends on its number too, so the activation energy adds its formation energy, with atoms taken from or given to the bulk. That is an effective energy at 300 °C, with the chemical potentials that the bulk's single defects set at the exact composition. δD is its number per area in equilibrium, with its vibrations' entropy, times its diffusion coefficient and an atom's volume, on a terrace with no steps or thermal expansion. Neither δD nor the activation energy is given where it forms for under 0.15 eV in this slab, since a face with so cheap a defect wouldn't stay as it was cut. Rates are from classical harmonic transition-state theory, with the forms in equilibrium with each other, and are poor for barriers under about 0.15 eV. All methods use r²SCAN's vibrations of all the free atoms, in which any mode under 0.4 THz counts as that, but for a saddle's unstable one. Diffusion is that of a walk on the listed hops. A hop with no prefactor of its own takes that of r²SCAN's limiting one, and a form with no vibrations of its own takes the entropy of r²SCAN's lowest. The walk's count of parallel paths can be threefold off. The temperatures stand for a working chip, an accelerated test and the hottest step in making its wiring, at zero pressure. The current's force isn't calculated here. Lengths are in Å, volumes in Å³, charges in e and moments in μB. Bader charges are rough, and are left out where the program found their basins unstable.", "search": {"about": "The potential tried hops of near atoms of either element into an empty site, and of two in a chain where one alone fell back. The defect had to stay within about 5 Å across, with at most three further misplaced atoms or empty sites, and no deeper than 1.6 Å. It sought no saddle over 7 eV. r²SCAN screened the likely hops by single points, and refined the lowest routes by climbing-image elastic bands.", "on the potential": {"forms": 13, "elastic bands": 49}, "in r²SCAN": {"single points": 6, "relaxations": 3, "elastic bands": 2}}, "supercell": [[-6.2638, 10.8492, 0.0], [-12.5275, 0.0, 0.0], [0.0, 0.0, 24.0]], "top layers of the clean face, in r²SCAN": {"Al": {"mean Bader charge": 1.91}, "Pt": {"mean Bader charge": -3.84}}, "forms, with energies over each method's lowest": [{"form": 1, "energy, eV": {"r²SCAN": 0.0, "PBEsol": 0.0, "RPBE": 0.0}, "in r²SCAN": {"parts": [{"part": "Pt vacancy", "site's depth under the top": 0.6, "neighbours": {"Al": "3 at 2.45, 1 at 2.47, 3 at 2.52"}, "neighbours in the perfect cell": {"Al": "3 at 2.49, 1 at 2.51, 3 at 2.53"}, "neighbours' mean Bader charges": {"Al": 1.55}}], "structure": {"elements, in order": "Al18Pt9Al36Pt17", "positions": [[-12.5275, 7.2328, 6.5], [-10.4396, 8.4382, 8.2048], [-10.4396, 3.6164, 6.5], [-8.3517, 4.8219, 8.2048], [-8.3517, 7.2328, 6.5], [-6.2638, 8.4382, 8.2048], [-8.3517, 0.0, 6.5], [-6.2638, 1.2055, 8.2048], [-6.2638, 3.6164, 6.5], [-4.1758, 4.8219, 8.2048], [-4.1758, 7.2328, 6.5], [-14.6155, 8.4382, 8.2048], [-4.1758, 0.0, 6.5], [-2.0879, 1.2055, 8.2048], [-2.0879, 3.6164, 6.5], [-12.5275, 4.8219, 8.2048], [0.0, 0.0, 6.5], [-10.4396, 1.2055, 8.2048], [-8.3517, 9.6437, 7.3524], [-6.2638, 6.0273, 7.3524], [-16.7034, 9.6437, 7.3524], [-4.1758, 2.4109, 7.3524], [-14.6155, 6.0273, 7.3524], [-12.5275, 9.6437, 7.3524], [-12.5275, 2.4109, 7.3524], [-10.4396, 6.0273, 7.3524], [-8.3517, 2.4109, 7.3524], [-8.3624, 9.6366, 9.88], [-12.5257, 7.232, 11.6166], [-10.4533, 8.4296, 13.2773], [-8.3387, 9.6496, 14.6639], [-6.2631, 6.0284, 9.8812], [-10.4358, 3.6133, 11.5423], [-8.3296, 4.8088, 13.2685], [-6.2623, 6.0435, 14.6716], [-16.6911, 9.6365, 9.8802], [-8.347, 7.231, 11.5423], [-6.2626, 8.4223, 13.286], [-16.7134, 9.6497, 14.6628], [-4.1741, 2.4098, 9.8812], [-8.3514, 0.0031, 11.5427], [-6.2621, 1.2291, 13.2686], [-4.1602, 2.402, 14.6727], [-14.6138, 6.0275, 9.8694], [-6.2631, 3.6158, 11.5506], [-4.1958, 4.8086, 13.2682], [-14.6032, 6.0324, 14.5756], [-12.5268, 9.6416, 9.8695], [-4.1788, 7.231, 11.5434], [-14.5978, 8.4275, 13.2789], [-12.526, 9.6284, 14.5747], [-12.5269, 2.4236, 9.8801], [-4.1741, 0.0033, 11.5428], [-2.0999, 1.2119, 13.2861], [-12.5262, 2.3965, 14.6634], [-10.4405, 6.0277, 9.8692], [-2.0904, 3.6129, 11.543], [-12.5275, 4.8382, 13.2774], [-10.454, 6.0354, 14.5695], [-8.3521, 2.4098, 9.8811], [0.0008, -0.0004, 11.5391], [-10.4252, 1.2124, 13.286], [-8.3653, 2.4014, 14.6715], [-10.4556, 8.4279, 10.7594], [-8.3553, 4.8241, 10.7279], [-10.4531, 3.6333, 14.0674], [-6.2629, 8.4333, 10.7373], [-8.373, 7.2356, 14.0674], [-6.2628, 1.1999, 10.7277], [-8.3422, -0.0225, 14.0679], [-4.1708, 4.8239, 10.7276], [-6.2631, 3.6155, 14.0804], [-14.5976, 8.4276, 10.7607], [-4.1517, 7.236, 14.0688], [-2.0911, 1.207, 10.7373], [-4.1823, -0.0219, 14.0682], [-12.527, 4.8407, 10.7596], [-2.0721, 3.6325, 14.0685], [-10.4347, 1.2072, 10.7376], [0.0014, -0.0009, 14.0662]]}}}, {"form": 2, "energy, eV": {"r²SCAN": 1.6, "PBEsol": 1.48, "RPBE": 1.4}, "in r²SCAN": {"parts": [{"part": "Pt vacancy", "site's depth under the top": 0.6}, {"part": "Al on Pt's site", "site's depth under the top": 0.6}, {"part": "Pt on Al's site", "site's depth under the top": 1.4}], "the parts' distances from each other, from an antisite's lattice site": [4.18, 2.53, 2.53]}}, {"form": 3, "energy, eV": {"r²SCAN": 1.78, "PBEsol": 1.68, "RPBE": 1.54}, "in r²SCAN": {"parts": [{"part": "Al vacancy", "site's depth under the top": 0.0}, {"part": "Al on Pt's site", "site's depth under the top": 0.6}, {"part": "Al on Pt's site", "site's depth under the top": 0.6}, {"part": "Pt on Al's site", "site's depth under the top": 1.4}], "the parts' distances from each other, from an antisite's lattice site": [2.49, 2.49, 2.78, 4.18, 2.53, 2.53], "other atoms far off any site, with that distance": [["Al", 0.61], ["Al", 0.61]]}}], "hops, with energies likewise": [{"hop": 1, "from form": 2, "to form": 3, "moves": ["Al goes 1.65 Å, from Al's site to Pt's site"], "saddle, eV": {"r²SCAN": 1.84, "PBEsol": 1.68, "RPBE": 1.58}}, {"hop": 2, "from form": 1, "to form": 2, "moves": ["Al goes 2.72 Å, from Al's site to Pt's site", "Pt goes 2.44 Å, from Pt's site to Al's site"], "saddle, eV": {"r²SCAN": 2.17, "PBEsol": 2.12, "RPBE": 1.96}, "r²SCAN Vineyard prefactor from form 1, THz": 59.0}], "directions": {"in any direction": {"the hops in one period of r²SCAN's route, each in some orientation and sense": [2, 1, 1, 2], "limiting hop": {"r²SCAN": 2, "PBEsol": 2, "RPBE": 2}, "migration barrier, eV": {"r²SCAN": 2.17, "PBEsol": 2.12, "RPBE": 1.96, "spread": "0.21 eV, or 10% of their mean size"}, "activation energy, with its formation, eV": {"r²SCAN": 3.8, "PBEsol": 3.53, "RPBE": 3.42, "spread": "0.38 eV, or 11% of their mean size"}, "rates": {"r²SCAN unstable mode, i THz": 1.3, "r²SCAN Vineyard prefactor from form 1, in the fixed cell, THz": 59.0, "log10 of the passages over one such saddle each way, per second, over the number of defects in the lowest form": {"100 °C": {"r²SCAN": -15.5, "PBEsol": -14.9, "RPBE": -12.7, "spread": 2.8}, "300 °C": {"r²SCAN": -5.3, "PBEsol": -4.9, "RPBE": -3.5, "spread": 1.8}, "400 °C": {"r²SCAN": -2.5, "PBEsol": -2.1, "RPBE": -0.9, "spread": 1.6}}}, "log10 of the defect's own diffusion coefficient at 300 °C, in cm²/s": {"r²SCAN": -20.2, "PBEsol": -19.8, "RPBE": -18.4}, "log10 of δD, in cm³/s": {"100 °C": {"r²SCAN": -59.4, "PBEsol": -55.8, "RPBE": -54.2, "spread": 5.2}, "300 °C": {"r²SCAN": -41.5, "PBEsol": -39.2, "RPBE": -38.1, "spread": 3.4}, "400 °C": {"r²SCAN": -36.5, "PBEsol": -34.5, "RPBE": -33.7, "spread": 2.8}}, "limiting saddle, in r²SCAN": {"moving atoms": [{"element": "Al", "off the straight line": 0.15, "neighbours": {"Pt": "1 at 2.57", "Al": "2 at 2.59, 2 at 2.71, 1 at 2.76, 1 at 2.79"}}, {"element": "Pt", "off the straight line": 0.15, "neighbours": {"Al": "1 at 2.41, 1 at 2.42, 1 at 2.51, 1 at 2.57", "Pt": "1 at 3.05"}}], "structure": {"elements, in order": "Al18Pt9Al36Pt17", "positions": [[-12.5275, 7.2328, 6.5], [-10.4396, 8.4382, 8.2048], [-10.4396, 3.6164, 6.5], [-8.3517, 4.8219, 8.2048], [-8.3517, 7.2328, 6.5], [-6.2638, 8.4382, 8.2048], [-8.3517, 0.0, 6.5], [-6.2638, 1.2055, 8.2048], [-6.2638, 3.6164, 6.5], [-4.1758, 4.8219, 8.2048], [-4.1758, 7.2328, 6.5], [-14.6155, 8.4382, 8.2048], [-4.1758, 0.0, 6.5], [-2.0879, 1.2055, 8.2048], [-2.0879, 3.6164, 6.5], [-12.5275, 4.8219, 8.2048], [0.0, 0.0, 6.5], [-10.4396, 1.2055, 8.2048], [-8.3517, 9.6437, 7.3524], [-6.2638, 6.0273, 7.3524], [-16.7034, 9.6437, 7.3524], [-4.1758, 2.4109, 7.3524], [-14.6155, 6.0273, 7.3524], [-12.5275, 9.6437, 7.3524], [-12.5275, 2.4109, 7.3524], [-10.4396, 6.0273, 7.3524], [-8.3517, 2.4109, 7.3524], [-8.3641, 9.632, 9.8643], [-12.5169, 7.2223, 11.4979], [-12.199, 7.4355, 14.181], [-8.4045, 9.5675, 14.5225], [-6.2604, 6.0274, 9.8685], [-10.4354, 3.6189, 11.5664], [-8.4122, 4.9978, 13.2807], [-6.1496, 6.0164, 14.6655], [-16.7057, 9.637, 9.8817], [-8.3751, 7.2637, 11.56], [-6.2604, 8.4034, 13.2632], [-16.698, 9.6625, 14.6714], [-4.1723, 2.4079, 9.8774], [-8.3595, 0.0095, 11.5352], [-6.2857, 1.2542, 13.244], [-4.2069, 2.4022, 14.5999], [-14.608, 6.0314, 9.8791], [-6.2642, 3.6351, 11.5201], [-4.1399, 4.8246, 13.2296], [-14.5721, 6.0365, 14.6277], [-12.5116, 9.6476, 9.878], [-4.1557, 7.2371, 11.533], [-14.5441, 8.4803, 13.2883], [-12.597, 9.9101, 14.8431], [-12.5259, 2.4138, 9.88], [-4.1808, -0.0257, 11.5705], [-2.1036, 1.2115, 13.2729], [-12.525, 2.3908, 14.6593], [-10.4386, 6.0324, 9.87], [-2.0805, 3.611, 11.5325], [-12.4974, 4.845, 13.2742], [-10.3291, 5.8409, 14.979], [-8.3571, 2.4272, 9.8794], [-0.001, -0.0062, 11.5435], [-10.4881, 1.2197, 13.2732], [-8.3562, 2.4486, 14.6539], [-10.4489, 8.441, 10.7511], [-8.3477, 4.8477, 10.7434], [-10.4337, 3.6112, 14.0988], [-6.2709, 8.4204, 10.7503], [-9.7069, 7.7527, 13.6291], [-6.2585, 1.2111, 10.726], [-8.3956, 0.0529, 14.0628], [-4.1679, 4.8258, 10.7115], [-6.3005, 3.6818, 14.0277], [-14.6035, 8.4453, 10.7324], [-4.1316, 7.2592, 14.0576], [-2.0883, 1.1858, 10.7299], [-4.2045, -0.0143, 14.0602], [-12.5224, 4.8163, 10.7206], [-2.0791, 3.6174, 14.0396], [-10.4485, 1.2066, 10.7272], [-0.0372, -0.0562, 14.0636]]}}}}, "for reference, copper's vacancy on (111), calculated alike": {"migration barrier, eV": {"r²SCAN": 0.74, "PBEsol": 0.75, "RPBE": 0.63}, "activation energy, with its formation, eV": {"r²SCAN": 1.61, "PBEsol": 1.68, "RPBE": 1.35}}, "run_times": ["r²SCAN relaxation of the crystal, and its stresses in each functional, in the DFT code (3 atoms): 39 s on 16 vCPUs (AMD EPYC).", "r²SCAN relaxation of the clean face in the DFT code (9 atoms): 10 s on 16 vCPUs (Intel Xeon).", "r²SCAN relaxation, 4 runs (80 to 81 atoms): 9 to 12 s each on one H100.", "r²SCAN single point, with a search for lower electronic states, in the DFT code, 6 runs (80 to 81 atoms): 22 to 27 s each on one H100.", "PBEsol single point, with a search for lower electronic states, in the DFT code, 6 runs (80 to 81 atoms): 14 to 27 s each on one H100.", "RPBE single point, with a search for lower electronic states, in the DFT code, 6 runs (80 to 81 atoms): 14 to 20 s each on one H100.", "r²SCAN vibrations in the DFT code (81 atoms): 24 s on one H100.", "search for forms and paths on a learned potential (80 atoms): 747 s on 16 vCPUs (Intel Xeon).", "r²SCAN single points on proposed structures in the DFT code (80 atoms): 236 s on 16 vCPUs (Intel Xeon 6975P-C).", "r²SCAN climbing-image elastic band in the DFT code, 2 runs (80 atoms): 22 to 32 s each on one H100.", "r²SCAN vibrations, for some of the atoms, in the DFT code, 6 runs (80 atoms): 3,199 to 9,363 s each on 16 vCPUs (Intel Xeon, Intel Xeon 6975P-C)."]}